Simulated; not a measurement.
{"formula": "Pd7Pt2In3", "space_group": "Fmmm", "property": "orbital make-up of the electronic states", "method": {"name": "r²SCAN, with Löwdin's projections of the states", "program": "our DFT code", "known_error": "In our tests on 61 crystals, our DFT code and VASP agreed within 0.05 eV on a centre and 1 point on a share nine times in ten, but another choice of orbitals often changes a share by 10 to 60% of itself, and typically moves a centre by 0.1 eV, or by 0.3 for an early metal's d and 0.7 for a metal's p."}, "notes": ["Our DFT code projects the states on free atoms' orbitals, made orthogonal by Löwdin's method, and our own script averages over energy, so counts and shares are approximate.", "A shell's centre is the mean energy of the middle 80% of its filled states, over all its element's atoms, and its marks are the means around their 10% and 90% points. Its count includes its share of the bonds, so a formally empty shell has one too.", "Energies are from the Fermi level, and states are counted down to −12 eV, or −17 for In 5s and In 5p. A shell may have gaps between its marks, so its centre is a mean and needn't be a level. Weight in a distant band can pull a mark far out, and the centre too.", "Densities of states are of both spins, and are converged to about 5%, except beside narrow peaks and in dips. Those at the Fermi level are averaged over about 0.1 eV, so beside a steep edge they take in its tail.", "The rest of the states lies in shells that aren't named, such as most elements' outer s, or in no orbital, as between the atoms. Most metals' empty p shells aren't projected on, so their neighbours' counts and shares take in part of that weight.", "These states are calculated without spin–orbit coupling, which would split In 5p and Pt 5d."], "values": {"filled_shells": {"Pd 4d": {"electrons_per_atom": 9.4, "centre_eV": -2.66, "lower_mark_eV": -4.5, "upper_mark_eV": -0.9}, "Pt 5d": {"electrons_per_atom": 9.1, "centre_eV": -2.7, "lower_mark_eV": -4.7, "upper_mark_eV": -0.6}, "In 5s": {"electrons_per_atom": 1.1, "centre_eV": -6.3, "lower_mark_eV": -8.0, "upper_mark_eV": -1.6}, "In 5p": {"electrons_per_atom": 1.9, "centre_eV": -3.79, "lower_mark_eV": -6.0, "upper_mark_eV": -1.1}}, "states_at_the_fermi_level_per_eV_per_atom": 0.41, "mean_states_per_eV_per_atom_in_ranges_from_the_fermi_level": {"−1.5 to 0 eV": 1.21, "−0.3 to 0 eV": 0.52, "0 to 0.3 eV": 0.34, "0 to 1.5 eV": 0.32}, "shares_at_the_fermi_level_percent": {"Pd 4d": 42, "Pt 5d": 26, "In 5p": 17, "In 5s": 4, "the rest": 12}, "states_at_the_fermi_level_per_eV_per_atom_of_its_element": {"Pd 4d": 0.29, "Pt 5d": 0.64, "In 5s": 0.067, "In 5p": 0.27}}, "structure": {"cell": {"a": 5.819, "b": 7.595, "c": 17.448}, "sites": [["Pd", "4a", 0, 0, 0], ["Pd", "8f", 0.25, 0.25, 0.25], ["Pd", "16j", 0.25, 0.25, 0.0837], ["Pt", "8i", 0, 0, 0.3339], ["In", "4b", 0, 0, 0.5], ["In", "8i", 0, 0, 0.1667]], "relaxed_in": "r²SCAN", "starting_structure": "a calculated one from the Alexandria database"}, "ground_state": {"method": "r²SCAN", "program": "our DFT code", "energy_above_hull_meV_per_atom": 16, "magnetic_order": "none"}, "notes_on_the_results": {"notes": ["Within 1.5 eV of the Fermi level the density of states, per eV and atom and averaged over about 0.1 eV, is highest (2.27) at the lower end of that range. Within 1.5 eV of the Fermi level it is lowest (0.28) at +0.40 eV."]}, "run_times": {"this_property": ["Our DFT code, r²SCAN single point with density of states (12 atoms, 8×8×8 k-mesh, 15×15×15 k-mesh for the density of states): 55 s on 16 vCPUs (AMD EPYC)."]}}